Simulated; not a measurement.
{"series": "on hydroxylated α-Al₂O₃(0001), with 15.3 bridging OH per nm²: a precursor of Zr binds at O–H and loses NMe₂ as HNMe₂", "what_changes": "the rest of the precursor", "about": "These values are gathered from the members' own records, and the series may have further members that aren't given here. A pair of members is compared in the methods that have both. The methods disagree on it if two put it in opposite orders, each by more than any stated margin, and it's otherwise too close to tell if one is within that margin. Signs are counted likewise. A percentage is null where the mean size is within the margin. Agreement between methods doesn't show that they're right.", "quantities": [{"quantity": "the adsorption energy, in eV", "methods_and_checks": ["Plane-wave PAW DFT on slabs in the DFT code, with no zero-point terms. A learned potential proposed the structures, r²SCAN+rVV10 converged them, and any other method is a single point on those. This sort of step missed our check against measurements. Against 4 measured apparent activation energies, of silanes with silica's OH and of water with Al–CH₃, with zero-point terms added, r²SCAN+rVV10 was off by 0.27 eV on average (31% of their mean size), and too low in 2. On the same structures the error was 0.26 eV (30%) in HSE06-D3(BJ), 0.28 eV (33%) in rev-vdW-DF2, 0.48 eV (56%) in RPBE. Of 5 differences over 0.3 eV between those cases, r²SCAN+rVV10 had the right sign in 3, and was off by 0.45 eV (55%) on average. One reference was measured in supercritical CO₂, and one is our slope through two measured rates. No barrier of a metal precursor, or on a nitride, was checked. As a rough test of energies, one molecule's ligand exchanges in r²SCAN+rVV10 released this share of a whole cycle's measured heat, which includes the film's condensation: 72% for Al₂O₃. RPBE has no dispersion term, so can put a state that dispersion binds, as it does a large adsorbed molecule, far too high. The methods' agreement is therefore also counted without it."], "members": [{"member": "Zr(NMe₂)₄", "note": "Its own record lists a doubt.", "r²SCAN+rVV10": -1.37, "HSE06-D3(BJ)": -1.45, "rev-vdW-DF2": -1.12, "RPBE": 1.25, "ωB97M-V": -1.4}, {"member": "ZrCp(NMe₂)₃", "note": "Its own record lists a doubt.", "r²SCAN+rVV10": -1.04, "HSE06-D3(BJ)": -1.16, "rev-vdW-DF2": -0.86, "RPBE": 0.78, "ωB97M-V": -1.15}], "agreement": {"margin": 0.03, "all methods but RPBE": {"on_each_member's_sign": {"agree": 2, "disagree": 0}, "on_each_pair's_order": {"agree": 1, "disagree": 0}}, "all methods": {"on_each_member's_sign": {"agree": 0, "disagree": 2}, "on_each_pair's_order": {"agree": 0, "disagree": 1}}, "HSE06-D3(BJ) against r²SCAN+rVV10": {"on_each_member's_sign": {"agree": 2, "disagree": 0}, "on_each_pair's_order": {"agree": 1, "disagree": 0}, "mean_difference": -0.1, "mean_absolute_difference_as_percent_of_the_mean_size": 8.3, "mean_absolute_difference_in_changes_between_members_as_percent_of_their_mean_size": 12.1}, "rev-vdW-DF2 against r²SCAN+rVV10": {"on_each_member's_sign": {"agree": 2, "disagree": 0}, "on_each_pair's_order": {"agree": 1, "disagree": 0}, "mean_difference": 0.215, "mean_absolute_difference_as_percent_of_the_mean_size": 17.8, "mean_absolute_difference_in_changes_between_members_as_percent_of_their_mean_size": 21.2}, "ωB97M-V against r²SCAN+rVV10": {"on_each_member's_sign": {"agree": 2, "disagree": 0}, "on_each_pair's_order": {"agree": 1, "disagree": 0}, "mean_difference": -0.07, "mean_absolute_difference_as_percent_of_the_mean_size": 5.8, "mean_absolute_difference_in_changes_between_members_as_percent_of_their_mean_size": 24.2}, "RPBE against r²SCAN+rVV10": {"on_each_member's_sign": {"agree": 0, "disagree": 2}, "on_each_pair's_order": {"agree": 0, "disagree": 1}, "mean_difference": 2.22, "mean_absolute_difference_as_percent_of_the_mean_size": 184.2, "mean_absolute_difference_in_changes_between_members_as_percent_of_their_mean_size": 242.4}}}, {"quantity": "the reaction energy, in eV", "methods_and_checks": ["Plane-wave PAW DFT on slabs in the DFT code, with no zero-point terms. A learned potential proposed the structures, r²SCAN+rVV10 converged them, and any other method is a single point on those. This sort of step missed our check against measurements. Against 4 measured apparent activation energies, of silanes with silica's OH and of water with Al–CH₃, with zero-point terms added, r²SCAN+rVV10 was off by 0.27 eV on average (31% of their mean size), and too low in 2. On the same structures the error was 0.26 eV (30%) in HSE06-D3(BJ), 0.28 eV (33%) in rev-vdW-DF2, 0.48 eV (56%) in RPBE. Of 5 differences over 0.3 eV between those cases, r²SCAN+rVV10 had the right sign in 3, and was off by 0.45 eV (55%) on average. One reference was measured in supercritical CO₂, and one is our slope through two measured rates. No barrier of a metal precursor, or on a nitride, was checked. As a rough test of energies, one molecule's ligand exchanges in r²SCAN+rVV10 released this share of a whole cycle's measured heat, which includes the film's condensation: 72% for Al₂O₃. RPBE has no dispersion term, so can put a state that dispersion binds, as it does a large adsorbed molecule, far too high. The methods' agreement is therefore also counted without it."], "members": [{"member": "Zr(NMe₂)₄", "note": "Its own record lists a doubt.", "r²SCAN+rVV10": -2.11, "HSE06-D3(BJ)": -2.3, "rev-vdW-DF2": -1.88, "RPBE": -0.19, "ωB97M-V": -2.27}, {"member": "ZrCp(NMe₂)₃", "note": "Its own record lists a doubt.", "r²SCAN+rVV10": -1.34, "HSE06-D3(BJ)": -1.55, "rev-vdW-DF2": -1.09, "RPBE": 0.82, "ωB97M-V": -1.54}], "agreement": {"margin": 0.03, "all methods but RPBE": {"on_each_member's_sign": {"agree": 2, "disagree": 0}, "on_each_pair's_order": {"agree": 1, "disagree": 0}}, "all methods": {"on_each_member's_sign": {"agree": 1, "disagree": 1}, "on_each_pair's_order": {"agree": 1, "disagree": 0}}, "HSE06-D3(BJ) against r²SCAN+rVV10": {"on_each_member's_sign": {"agree": 2, "disagree": 0}, "on_each_pair's_order": {"agree": 1, "disagree": 0}, "mean_difference": -0.2, "mean_absolute_difference_as_percent_of_the_mean_size": 11.6, "mean_absolute_difference_in_changes_between_members_as_percent_of_their_mean_size": 2.6}, "rev-vdW-DF2 against r²SCAN+rVV10": {"on_each_member's_sign": {"agree": 2, "disagree": 0}, "on_each_pair's_order": {"agree": 1, "disagree": 0}, "mean_difference": 0.24, "mean_absolute_difference_as_percent_of_the_mean_size": 13.9, "mean_absolute_difference_in_changes_between_members_as_percent_of_their_mean_size": 2.6}, "ωB97M-V against r²SCAN+rVV10": {"on_each_member's_sign": {"agree": 2, "disagree": 0}, "on_each_pair's_order": {"agree": 1, "disagree": 0}, "mean_difference": -0.18, "mean_absolute_difference_as_percent_of_the_mean_size": 10.4, "mean_absolute_difference_in_changes_between_members_as_percent_of_their_mean_size": 5.2}, "RPBE against r²SCAN+rVV10": {"on_each_member's_sign": {"agree": 1, "disagree": 1}, "on_each_pair's_order": {"agree": 1, "disagree": 0}, "mean_difference": 2.04, "mean_absolute_difference_as_percent_of_the_mean_size": 118.3, "mean_absolute_difference_in_changes_between_members_as_percent_of_their_mean_size": 31.2}}}]}